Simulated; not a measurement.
{"formula": "Rb3K5H8", "space_group": "R-3m", "property": "spin–orbit splittings at the band edges", "method": {"name": "r²SCAN with spin–orbit coupling", "program": "dft", "known_error": "In our tests on 11 semiconductors with no atom heavier than tellurium, r²SCAN's split-off energies were typically 5% under the measured ones (in Carrier and Wei, arXiv:cond-mat/0403409), while its gaps are usually too narrow, and its spin splittings have had only one test against measurement (Sakano et al., arXiv:1205.3005)."}, "notes": ["The bands, and so the gap, were made self-consistent with spin–orbit coupling, with no atom moved.", "The crystal has an inversion, which with time reversal keeps every level twofold, so no band's spins are split.", "The remaining notes are on the crystal's structure and ground state.", "The gap in r²SCAN is typically 20 to 30% too narrow, by our tests."], "structure": {"cell": {"a": 8.19, "c": 20.078}, "sites": [["Rb", "9d", 0.5, 0, 0.5], ["K", "3a", 0, 0, 0], ["K", "3b", 0, 0, 0.5], ["K", "9e", 0.5, 0, 0], ["H", "6c", 0, 0, 0.2544], ["H", "18h", 0.1639, 0.8361, 0.5861]], "relaxed_in": "r²SCAN", "starting_structure": "a calculated one from the Alexandria database"}, "values": {"r²SCAN_gap_without_the_coupling_eV": 3.38, "r²SCAN_gap_with_the_coupling_eV": 3.38, "valence_top_at": "Γ", "conduction_bottom_at": "Γ", "valence_spin_splitting_meV": 0, "valence_spin_splitting_coefficient_α_eV_Å": 0, "conduction_spin_splitting_meV": 0, "conduction_spin_splitting_coefficient_α_eV_Å": 0}, "ground_state": {"method": "r²SCAN", "program": "dft", "energy_above_hull_meV_per_atom": 5, "magnetic_order": "none"}, "notes_on_the_results": {"notes": ["Without the coupling, neither edge is a threefold level that lies clear of the other bands, so no split-off energy is given."]}, "run_times": {"this_property": ["r²SCAN+SOC single point with band energies (16 atoms, 3×3×3 k-mesh, with a search for the band edges over many further k-points): 8 s on 16 vCPUs (AMD EPYC)."]}}